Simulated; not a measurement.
{"formula": "MgMnO(PO4)", "space_group": "Cc", "property": "Bader charges", "method": {"name": "r²SCAN+U (U = 1.7 eV on Mn), with Bader's analysis of the density", "program": "our DFT code", "known_error": "In our tests on over 100 crystals, our DFT code's and VASP's mean charges of an element differed by 0.01 e in the median, and by about 0.3 e at most, in perchlorates, where our DFT code's match a calculation with all the electrons."}, "notes": ["Sites are numbered by element in the order of the structure's list, and are given only where an element's atoms differ by 0.05 e or more.", "A Bader charge is not an oxidation state: in a salt it's usually smaller, and in an alloy it also counts how the atoms share the space.", "Our own script averages the atoms' charges, and gives any maximum of the density on a bond between two like atoms of a non-metal or metalloid to those atoms.", "The remaining notes are on the crystal's structure and ground state.", "In our tests on oxides, the gap in r²SCAN with a U missed measured ones by 0.5 eV on average, and was about as often too wide as too narrow.", "r²SCAN+U can choose the wrong magnetic order, or give one to a crystal that really has none."], "values": {"mean_charges_e": {"Mg": 1.78, "Mn": 1.9, "P": 3.88, "O": -1.51}, "charges_of_unlike_sites_e": {"O1": -1.59, "O2": -1.26, "O3": -1.6, "O4": -1.55, "O5": -1.57}, "mean_basin_volumes_Å3": {"Mg": 5.2, "Mn": 8.0, "P": 2.8, "O": 14.2}}, "structure": {"cell": {"a": 6.769, "b": 8.294, "c": 6.79, "beta": 113.69}, "sites": [["Mg", "4a", 0, 0.1823, 0], ["Mn", "4a", 0.0647, 0.4911, 0.7987], ["P", "4a", 0.0826, 0.1451, 0.5565], ["O", "4a", 0.0214, 0.2373, 0.7187], ["O", "4a", 0.0715, 0.4114, 0.0563], ["O", "4a", 0.1754, 0.2641, 0.4417], ["O", "4a", 0.2388, 0.0045, 0.668], ["O", "4a", 0.3898, 0.4501, 0.8932]], "relaxed_in": "r²SCAN+U (U = 1.7 eV on Mn)", "starting_structure": "a calculated one from the Materials Project"}, "ground_state": {"method": "r²SCAN+U", "program": "our DFT code", "energy_above_hull_meV_per_atom": 46, "magnetic_order": "antiferromagnetic"}, "run_times": {"this_property": ["Our DFT code, r²SCAN+U single point with Bader charges (32 atoms, 150 k-points, spin-polarised): 2.4 min on 16 vCPUs (AMD EPYC)."]}}